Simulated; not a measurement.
{"formula": "PdAuF6", "space_group": "P-1", "property": "Bader charges", "method": {"name": "r²SCAN, with Bader's analysis of the density", "program": "our DFT code", "known_error": "In our tests on over 100 crystals, our DFT code's and VASP's mean charges of an element differed by 0.01 e in the median, and by about 0.3 e at most, in perchlorates, where our DFT code's match a calculation with all the electrons."}, "notes": ["A Bader charge is not an oxidation state: in a salt it's usually smaller, and in an alloy it also counts how the atoms share the space.", "Our own script averages the atoms' charges, and gives any maximum of the density on a bond between two like atoms of a non-metal or metalloid to those atoms.", "The values leave out spin–orbit coupling.", "The remaining notes are on the crystal's structure and ground state.", "With spin–orbit coupling a gap in r²SCAN is usually too narrow, so it needn't be nearer the real one than the gap without.", "r²SCAN can choose the wrong magnetic order, or give one to a crystal that really has none."], "caution": "The crystal's structure or ground state is in some doubt; see the notes after the results.", "values": {"mean_charges_e": {"Pd": 1.86, "Au": 1.38, "F": -0.54}, "mean_basin_volumes_Å3": {"Pd": 10.7, "Au": 17.6, "F": 13.5}}, "structure": {"cell": {"a": 5.225, "b": 4.92, "c": 5.384, "alpha": 70.69, "beta": 69.62, "gamma": 59.08}, "sites": [["Pd", "1a", 0, 0, 0], ["Au", "1h", 0.5, 0.5, 0.5], ["F", "2i", 0.072, 0.7392, 0.7569], ["F", "2i", 0.2457, 0.61, 0.2237], ["F", "2i", 0.3549, 0.0493, 0.7775]], "relaxed_in": "r²SCAN", "starting_structure": "a calculated one from the Alexandria database"}, "ground_state": {"method": "r²SCAN", "program": "our DFT code", "energy_above_hull_meV_per_atom": 53, "magnetic_order": "antiferromagnetic"}, "notes_on_the_results": {"notes": ["The remaining notes are on the crystal's structure and ground state.", "Started from a learned potential's guess instead, DFT relaxes the crystal into another form, with space group P-1 and 13.82 Å³ per atom, which is 9 meV per atom lower, and which the energy above the hull doesn't count.", "Without a U, the gap in r²SCAN of a compound with moments on an open d shell can be several times too narrow."]}, "run_times": {"this_property": ["Our DFT code, r²SCAN single point with Bader charges (16 atoms, 192 k-points, spin-polarised): 39 s on 16 vCPUs (AMD EPYC)."]}}